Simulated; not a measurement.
{"formula": "Ni2Rh", "space_group": "Immm", "property": "magnetocrystalline anisotropy and orbital moments", "method": {"name": "r²SCAN with spin–orbit coupling, in the projected form, by second variation, summed by tetrahedra", "program": "dft", "known_error": "On 20 ferromagnetic metals in our tests, given their measured structures and orders, it had the measured easy direction for 16 and the anisotropy constant within a factor of two for 10, but another order can reverse its sign. r²SCAN has no unique form for spins that can tilt. On 60 random magnets with small cells, in the DFT code but with smearing, older PAW data and coarser k-meshes, the spin–orbit part in its multicollinear form, which we trust less, differed from the projected form's by a median of 21%, and had the other sign for 6. In the projected form, second variation came within 10% of self-consistent runs for 56 of the 58 of those that had both."}, "notes": ["The anisotropy field is 2K/M, the magnetic hardness is √(K/μ₀M²), and the bound on the energy product is for a coercivity as large as that field.", "The anisotropy is for 0 K, and includes the dipolar energy. We haven't tested the orbital moments against measurements.", "The remaining notes are on the crystal's structure and ground state.", "r²SCAN can give a metal moments that are too large, or that the real one lacks, and can choose the wrong order."], "caution": "The crystal's structure or ground state is in some doubt; see the notes after the results.", "structure": {"cell": {"a": 2.591, "b": 3.582, "c": 7.647}, "sites": [["Ni", "4i", 0, 0, 0.3317], ["Rh", "2a", 0, 0, 0]], "relaxed_in": "r²SCAN", "starting_structure": "a calculated one, made by putting other elements into a structure from the Materials Project or the Crystallography Open Database and relaxing it with the learned potential PET-OMat"}, "values": {"anisotropy_constant_MJ_per_m3": 0.88, "anisotropy_energy_meV_per_magnetic_atom": 0.065, "easy_axis": "b", "hard_axis": "a", "direction_is_clear_of_the_k_point_error": true, "anisotropy_field_T": 2.5, "magnetic_hardness_parameter": 1.21, "bound_on_the_energy_product_kJ_per_m3": 151, "spin_magnetisation_T": 0.87, "orbital_moments_μB": {"spins along b": {"Ni": 0.062, "Rh": 0.063}, "spins along c": {"Ni": 0.055, "Rh": 0.059}}}, "ground_state": {"method": "r²SCAN", "program": "dft", "energy_above_hull_meV_per_atom": 6, "magnetic_order": "ferromagnetic"}, "notes_on_the_results": {"notes": ["Spin–orbit coupling is added to the collinear state by second variation. In r²SCAN the spin moments within atomic spheres are Ni 0.94, Rh 0.95 μB. The magnetic atoms are taken to be those of Ni and Rh.", "The easiest direction is b. Spins along c cost 0.065 meV per magnetic atom more, and along a, the hardest, 0.241. The barrier between the first two is K = 0.88 MJ/m³, to within about 0.12 from the k-points and how they are summed.", "In meV per magnetic atom, the energy along c less that along b is made of +0.065 from spin–orbit coupling in second variation with smearing, +0.000 from removing the smearing and +0.000 from the dipolar fields between the atoms (without a sample's shape). Half the change in each element's spin–orbit energy is Ni +0.150, Rh −0.084. That splits what two elements cause together equally between them, and would add up to the first part if second order were exact.", "Orbital moments are means over a site's atoms, projected on orthogonalised (Löwdin) atomic orbitals, in second variation, and positive where parallel to the atom's spin.", "The dipolar part is summed over the spin density of the run without spin–orbit coupling. It leaves out each atom's field on itself, taking an atom to be all the points that lie nearest to it.", "In its projected form, r²SCAN sees the spin density only along the direction that is being tested, so a tilt of the spins away from that direction has no exchange field.", "The finest k-mesh has 30,375 points. The directions' energies are summed on it by tetrahedra, which have no smearing but converge more slowly with the k-mesh. The density, the spin and orbital moments and the elements' shares have a Gaussian smearing of 0.1 eV. The PAW data and the cutoff, of 528 eV, are the defaults of the DFT code.", "The remaining notes are on the crystal's structure and ground state.", "The ground state leaves out spin–orbit coupling, which is strong on Rh, and can change or remove the moments, and with them the order and any gap."]}, "run_times": {"this_property": ["r²SCAN single point (3 atoms, 1,125 k-points, spin-polarised): 7 s on 4 vCPUs (Intel Xeon).", "NumPy and SciPy, dipolar sum over the spin density: 1 s on 4 vCPUs (Intel Xeon).", "r²SCAN single point with force-theorem magnetic anisotropy, continued from the converged state, 2 runs (3 atoms, 1,125 k-points, spin-polarised): 53 s (9,000-point k-mesh for the non-self-consistent bands) and 2.0 min (30,375-point k-mesh for the non-self-consistent bands) on 4 vCPUs (Intel Xeon).", "Together these used 12 vCPU-minutes."]}}